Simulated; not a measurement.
{"formula": "SrRhZnIn", "space_group": "R3m", "property": "optical response and colour of a metal", "method": {"name": "r²SCAN", "program": "dft", "known_error": "In our tests on 21 metals, its reflectance near 633 nm missed the measured one by 4 percentage points in the median, but by 19 to 28 in copper, TiN and AuAl₂, and in an earlier test by 38 in VN."}, "notes": ["The spectrum is that of independent particles, without local fields or spin–orbit coupling. The free electrons' damping isn't calculated, but taken as 0.1 eV. The transitions between bands are smeared by 0.1 eV, and their lifetimes, which would smooth peaks and dips, are left out.", "A reflectance is a flat surface's at normal incidence, and the colour is that of its mirror reflection in daylight. They and ε are means over polarisations. The film is free-standing and has that mean ε, and the sunlight is AM1.5G. The sphere is far smaller than the wavelength, and a value for a range is a mean over photon energy.", "The lowest plasmon is taken as the first energy at which ε₁ rises through zero with an ε₂ under 2, or under 5 if that zero is sharp. The strongest peak of energy loss can lie far higher. Over 8 eV ε₁ often grazes zero, so the plasmon can be many eV wide, and another zero could have counted. Its energy hasn't been tested against measurement."], "structure": {"cell": {"a": 4.395, "c": 17.452}, "sites": [["Sr", "3a", 0, 0, 0], ["Rh", "3a", 0, 0, 0.2013], ["Zn", "3a", 0, 0, 0.5427], ["In", "3a", 0, 0, 0.8046]], "relaxed_in": "r²SCAN", "starting_structure": "a calculated one from the Alexandria database"}, "values": {"unscreened_plasma_energy_of_free_electrons_eV": 3.81, "least_unscreened_plasma_energy_over_polarisations_eV": 1.7, "polarisation_of_plasmon_and_onset": "across c", "lowest_plasmon_eV": 11.21, "interband_onset_eV": null, "reflectance_percent": {"450 nm": 59, "550 nm": 65, "633 nm": 65, "650 nm": 64}, "permittivity_at_633_nm": {"ε1": -9.1, "ε2": 15}, "interband_ε2": {"0.5 eV": 28, "0.75 eV": 83, "1 eV": 43, "1.25 eV": 31, "1.5 eV": 22, "2 eV": 14, "3 eV": 4.7, "5 eV": 4.0}, "plasmonic_quality_−ε1/ε2_at_633_nm": 0.62, "colour_CIELAB": {"L*": 84, "a*": -1, "b*": 4, "C*": 5}, "sunlight_absorbed_by_an_opaque_piece_percent": 36, "daylight_through_a_10_nm_film_percent": 34, "width_of_hyperbolic_range_eV": 0.05, "absorption_of_a_small_sphere_in_water_um2_per_um3": {"400 to 700 nm": 23, "700 to 1350 nm": 4.8}, "mean_interband_ε2_from_800_to_2500_nm": 46}, "ground_state": {"method": "r²SCAN", "program": "dft", "energy_above_hull_meV_per_atom": 86, "magnetic_order": "none"}, "notes_on_the_results": {"notes": ["The free electrons' plasma energy is 3.81 eV (4.5 across c and 1.7 along c). The plasmon is given for light polarised across c, where the crystal conducts best. That polarisation's ε₁ first rises through zero at 0.46 eV, but with an ε₂ of 45 that is too damped to count as a plasmon. The lowest zero that is sharp, or has little loss, is the plasmon at 11.21 eV.", "Up to 8 eV, the mean ε₂ of the transitions between bands has local peaks of 83 at 0.8 eV and 4.4 at 5.6 eV. For light polarised across c, the ε₂ of the transitions between bands is already over 1 at 0.3 eV, the lowest energy that is looked at, so no onset is given. A clear window, in which it stays under 1 just above the plasmon, is looked for only where the plasmon lies under 5 eV.", "At 633 nm, by axis, ε is −16 + 15i across c and 4.3 + 15i along c. Depending on the polarisation, it reflects 74% across c and 46% along c, a contrast of 28 points.", "Between 0.5 and 5 eV, a small sphere of it in water absorbs with its most prominent peak at 3.72 eV, where its cross-section for each volume is 103 μm² per μm³ and ε is −2.7 + 2.7i for the polarisation that absorbs most. The sphere's plasmon needs ε₁ near −3.5 and a small ε₂.", "From 0.33 eV to 0.38 eV the crystal is hyperbolic: ε₁ is negative for one polarisation and positive for another, and in both larger in size than ε₂. The loss matters least at 0.34 eV, where ε is −83 + 55i across c and 11 + 7.2i along c. Its lower end is set by the positive ε₁, and just beyond it ε is 7.3 + 8.3i along c. Its upper end is set by the negative ε₁, and just beyond it ε is −41 + 45i across c."]}, "run_times": {"this_property": ["r²SCAN single point with independent-particle optics (4 atoms, 700 k-points, 175-point k-mesh for the optics, 65 bands, k·p interpolation between the k-points): 34 s on 4 vCPUs (AMD EPYC)."]}}